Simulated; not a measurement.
{"formula": "CuPtF6", "space_group": "P-1", "property": "refractive index and optical absorption", "method": {"name": "r²SCAN by independent particles, moved to HSE06's gap, without excitons, local fields, phonons or spin–orbit coupling", "program": "dft", "known_error": "We have no test on magnets, and in our tests on 54 other crystals with direct gaps over 1.2 eV, it missed the refractive index measured below the gap by 3% on average."}, "notes": ["The onsets share the error of HSE06's gap. In our tests on 44 magnetic insulators of 3d metals, HSE06 missed the measured gap, mostly an edge of absorption, by 0.7 eV on average, and was usually too wide.", "Coordinates of k are in the reciprocal axes of the conventional cell.", "The remaining notes are on the crystal's structure and ground state.", "r²SCAN can choose the wrong magnetic order, or give one to a crystal that really has none."], "caution": "Some of these results are doubtful; see the notes after them.", "structure": {"cell": {"a": 4.918, "b": 4.906, "c": 9.628, "alpha": 75.81, "beta": 75.64, "gamma": 60.55}, "sites": [["Cu", "1a", 0, 0, 0], ["Cu", "1h", 0.5, 0.5, 0.5], ["Pt", "2i", 0.2242, 0.282, 0.2501], ["F", "2i", 0.0481, 0.3482, 0.8755], ["F", "2i", 0.147, 0.7527, 0.6261], ["F", "2i", 0.2015, 0.5519, 0.3749], ["F", "2i", 0.2561, 0.0017, 0.1266], ["F", "2i", 0.411, 0.6934, 0.8706], ["F", "2i", 0.4924, 0.9183, 0.3714]], "relaxed_in": "r²SCAN", "starting_structure": "a measured one from the Crystallography Open Database"}, "values": {"refractive_index_at_long_wavelengths": 1.8, "electronic_permittivity": 3.23, "refractive_index_at_589_nm": 1.84, "refractive_index_at_589_nm_by_polarisation": {"at 6° from a": 1.82, "at 25° from b": 1.83, "nearly perpendicular to the ab plane": 1.88}, "birefringence_at_long_wavelengths": 0.05, "birefringence_at_589_nm": 0.059, "abbe_number": 22, "onset_of_direct_absorption_at_1_per_μm_eV": 3.57, "onset_above_band_gap_eV": 0.03, "onset_of_direct_absorption_at_10_per_μm_eV": 4.4, "direct_absorption_at_589_nm_per_μm": 0, "efficiency_of_an_ideal_solar_cell_0.5_μm_thick_by_direct_absorption_percent": 0.9}, "ground_state": {"method": "r²SCAN", "program": "dft", "energy_above_hull_meV_per_atom": 0, "magnetic_order": "ferromagnetic", "kind_of_order_is_decided_in_this_method": false}, "notes_on_the_results": {"notes": ["Every transition is moved up by 2.70 eV, which makes the least direct gap 3.55 eV, as in HSE06. That is also its band gap.", "The transition across r²SCAN's least direct gap, at a point near k = (0.2, 0.21, 0.55), is forbidden or nearly so: its Kane energy 2|p|²/m is under 0.01 eV. No transition at that point up to 3.0 eV higher has a mean Kane energy of 1 eV.", "The polarisations' onsets lie close together: their spread, from where one reaches 1 per μm to where all do, is 0.04 eV.", "Up to 11 eV, the mean ε₂, smoothed, has 7 peaks, of which the lowest in energy and the most prominent are 0.48 at 3.7 eV, 2.7 at 5.2 eV, 3.5 at 8.8 eV and 4.3 at 10.7 eV.", "The shift exceeds the gap that it corrects, so the strength of the absorption near the edge is uncertain. Where that absorption is strong, the index is uncertain too, even at long wavelengths. In a magnet one shift for all transitions is crude, and those within an ion's own shell, which colour many such crystals, are missing. If p, d or f levels of Pt form a band edge, spin–orbit coupling mixes them, which can brighten a weak or forbidden transition, though not one that parity forbids.", "The remaining notes are on the crystal's structure and ground state.", "The magnetic order is undecided, since the lowest states are too close to rank with confidence.", "Without a U, the gap in r²SCAN of a compound with moments on an open d shell can be several times too narrow."]}, "run_times": {"this_property": ["HSE06 single point with band energies (16 atoms, 60 k-points, bands at 10 k-points, spin-polarised): 6.0 min on 16 vCPUs (AMD EPYC).", "r²SCAN single point with independent-particle optics, 2 runs (16 atoms, 224 k-points, spin-polarised): 69 s (1 k-point for the optics, 31 empty bands) and 42 min (55 empty bands) on 16 vCPUs (AMD EPYC).", "Together these used 13 vCPU-hours."]}}